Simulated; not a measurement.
{"formula": "YMg11Zn", "space_group": "C2/m", "property": "electric field gradients and quadrupole couplings", "method": {"name": "r²SCAN", "program": "dft", "known_error": "In our tests on 74 crystals, 83 quadrupole couplings of various elements lay typically 10% from the measured ones, and within 25% four times in five, though small ones can be far off."}, "notes": ["The gradients are for atoms at rest. Vzz is the tensor's principal value of largest size. A coupling is the size of eQVzz/h, for the isotope's tabulated quadrupole moment Q (Stone, IAEA, INDC(NDS)-0833, 2021). A site's number counts its element's sites in the structure's order."], "caution": "Some of these results are doubtful; see the notes after them.", "values": {"sites": {"Y": {"Vzz_1e21_V_per_m2": 1.7, "asymmetry": 0.74}, "Mg1": {"Vzz_1e21_V_per_m2": -0.47, "asymmetry": 0.83, "isotope": "25Mg", "quadrupole_coupling_size_MHz": 2.25, "highest_NQR_line_MHz": 0.611}, "Mg2": {"Vzz_1e21_V_per_m2": 0.6, "asymmetry": 0.69, "isotope": "25Mg", "quadrupole_coupling_size_MHz": 2.91, "highest_NQR_line_MHz": 0.809}, "Mg3": {"Vzz_1e21_V_per_m2": 0.64, "asymmetry": 0.33, "isotope": "25Mg", "quadrupole_coupling_size_MHz": 3.08, "highest_NQR_line_MHz": 0.906}, "Mg4": {"Vzz_1e21_V_per_m2": 0.44, "asymmetry": 0.44, "isotope": "25Mg", "quadrupole_coupling_size_MHz": 2.12, "highest_NQR_line_MHz": 0.614}, "Zn": {"Vzz_1e21_V_per_m2": -1.57, "asymmetry": 0.41, "Vzz_axis": "at 33° to its shortest bond (to Mg)", "isotope": "67Zn", "quadrupole_coupling_size_MHz": 4.62, "highest_NQR_line_MHz": 1.34}}}, "structure": {"cell": {"a": 5.727, "b": 14.347, "c": 7.638, "beta": 111.05}, "sites": [["Y", "2a", 0, 0, 0], ["Mg", "2c", 0, 0, 0.5], ["Mg", "4e", 0.25, 0.25, 0], ["Mg", "8j", 0.1001, 0.3966, 0.2157], ["Mg", "8j", 0.18, 0.1724, 0.3556], ["Zn", "2d", 0, 0.5, 0.5]], "relaxed_in": "r²SCAN", "starting_structure": "a calculated one from the Alexandria database"}, "ground_state": {"method": "r²SCAN", "program": "dft", "energy_above_hull_meV_per_atom": 23, "magnetic_order": "none"}, "notes_on_the_results": {"notes": ["At Zn, a coarser mesh of k-points changes the gradient by 8%.", "At Y, Mg1, Mg2, Mg3 and Mg4, a coarser mesh of k-points may change the gradient by up to a quarter, or by 0.04 × 10²¹ V/m² where it is small.", "Where the asymmetry is near 1, Vzz's sign and axis say little."]}, "run_times": {"this_property": ["r²SCAN single point with electric field gradients, 2 runs (13 atoms): 11 s (375 k-points) and 18 s (756 k-points) on 16 vCPUs (AMD EPYC)."]}}